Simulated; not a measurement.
{"step": "SiHF3* → SiF3* + H*", "face": "Ir(100)", "about": "Part of a network of reactions for the thermal atomic layer deposition of Ir on itself. The slab was cut from the crystal at rev-vdW-DF2's lattice (a = 3.859 Å), and is 7.7 Å thick, with its lowest 60% of atoms held. In rev-vdW-DF2 its surface energy is 22% above that of the lowest face that was tried, (111). In rev-vdW-DF2's tests of this slab with Cl, CO and an adatom, a finer k-mesh than the energies' moved an energy of adsorption by up to 0.009 eV (0.5%), a wider cell (where the site was the same) by 0.02 eV (0.9%), and more held layers by 0.06 eV (3.3%), where the percentages are of those energies' mean size. This face is as it was cut. A real clean Ir(100) takes on a denser, nearly hexagonal top layer, which many adsorbates undo, and which wasn't calculated.", "method": "Plane-wave PAW DFT in our DFT code. rev-vdW-DF2 made the structures and vibrations, from starts that learned potentials proposed, and r²SCAN+rVV10, optB88-vdW and RPBE are single points on those structures. optB88-vdW is close kin to rev-vdW-DF2, so their agreement shows little, and RPBE has no dispersion, so it binds large fragments too weakly. A star marks what is adsorbed. Each fragment is alone in its cell on a clean face, where a film that grows is crowded and rough. Energies are electronic, with no zero-point energy unless they say so. The slab is Ir80, with its lowest 48 atoms held, in a cell of 1.19 nm² by 25 Å, with a dipole correction. Its k-mesh is 2×2 shifted for structures and 3×3 shifted for energies, which are extrapolated from a Gaussian smearing of 0.2 eV. Each energy had a search for lower electronic states. rev-vdW-DF2's also tested for a magnet, and the other methods have spin only where it found one. Wavenumbers are with the slab held still, so by the reduced mass the stretch of a bond to one of its atoms is too low, by up to about half where that atom is much the lighter. Reactants and products are each at their lowest found, and apart, from runs that aren't among those timed here. For a metal complex that any cycle doses, a whole silane, H2, O2, O3 and N2O, that is only among the forms in which it lands from the gas. Free molecules and solids were relaxed in rev-vdW-DF2 too, in cells and meshes of their own, and each method has one cutoff for them and the slab. Atoms count as bonded within 1.22 times the sum of their covalent radii plus 0.1 Å, and hollows of different stacking aren't told apart.", "search": "The learned potential PET-MAD began 18 scans and 40 guesses with the bonds half made, and refined the lowest, which it also tried at 24 other places. Another learned potential climbed from 32 copies of the lowest tops. DFT tried 1 of the lowest paths, and a lower one may exist. Moves between sites and conformers are taken to be faster than the step. One calculator jumped between all these structures, which is the likely cause of any warning on its trajectory's energy.", "known_errors": ["Against 15 barriers of small molecules on Ru, Rh, Ir and NiAl, derived from measurements (three are those of functionals that match molecular beams, one of them RPBE), the mean absolute error was 0.41 eV (46% of the mean size) in rev-vdW-DF2, 0.50 (55%) in r²SCAN+rVV10, 0.35 (39%) in optB88-vdW and 0.16 (18%) in RPBE. On average rev-vdW-DF2 put the 7 from the gas 0.56 eV (77%) too low, the 5 splittings on the surface 0.29 eV (31%) too low and the 3 recombinations 0.28 eV (22%) too high. In rev-vdW-DF2, 29 differences between them of over 0.2 eV (0.87 on average) were 58% off, and 86% had the right sign. So rev-vdW-DF2 missed our pass mark (0.2 eV and 25%, with differences under 50% off and 85% right in sign). RPBE met it. Trends between faces are barely tested. No measured case had a halogen, a precursor or a large ligand, or was on Mo or a silicide.", "A random 162 steps were searched again on PET-MAD alone, about three times as hard and from another seed. In rev-vdW-DF2 its top was over 0.1 eV lower (about 14% of a typical barrier) in 24, and that much higher in 11. Only 10 of the lower ones were converged saddles that lead to the products, and those were at most 0.5 eV lower.", "As a test of the program alone, VASP made r²SCAN+rVV10 single points on the same structures for 1099 steps of smaller fragments without spin. Its barriers differed from our DFT code's by a mean 0.004 eV (0.6% of their mean size), and by at most 0.03."], "outcome": "In DFT a rough band between a minimum of the reactants and one of the products showed no saddle above both, so the top is the highest minimum on it.", "top_above_the_free_molecule_eV": {"rev-vdW-DF2": -0.2, "r²SCAN+rVV10": -0.29, "optB88-vdW": -0.27, "RPBE": 0.1, "range": "0.39 eV, 181% of their mean size (0.09 eV without RPBE)", "signs": "differ, but only by RPBE's"}, "rates": {"about": "By transition-state theory, at kT/h over the highest in free energy of the top and the two sides, with no tunnelling, diffusion or count of equivalent paths. Where two fragments meet, a constant is per site, and is to be multiplied by both coverages. The adsorbate's atoms vibrate harmonically on a rigid slab, with imaginary modes and those under 50 cm⁻¹ raised to that, which understates the entropy of what is loosely bound.", "°C": [200, 300, 400], "backward": {"rev-vdW-DF2_zero_point_change_to_the_top_eV": 0.06, "rev-vdW-DF2_prefactor_over_the_top_at_300_°C_per_s": "2.2e+14", "log10_rate_constant_per_s": {"rev-vdW-DF2": [-5.0, -1.6, 0.9], "r²SCAN+rVV10": [-8.3, -4.3, -1.5], "optB88-vdW": [-4.0, -0.8, 1.6], "RPBE": [-1.4, 1.4, 3.4], "range": [6.9, 5.7, 4.9], "range_without_RPBE": [4.3, 3.5, 3.1]}}}, "in_rev-vdW-DF2": {"apart": {"SiF3*": "Si to 1 Ir", "H*": "H to 2 Ir"}, "along_the_path": {"before": {"eV_against_the_top_on_the_structures_mesh": 0.0, "parting_Si2–H3_Å": 1.47, "bonded": "no bond to the slab"}, "top": {"eV_against_the_top_on_the_structures_mesh": 0.0, "parting_Si2–H3_Å": 1.47, "bonded": "no bond to the slab"}, "after": {"eV_against_the_top_on_the_structures_mesh": -1.6, "parting_Si2–H3_Å": 2.42, "bonded": "Si to 1 Ir; H to 2 Ir"}}, "at_the_top": {"bonds_to_the_slab_Å": "none, and the nearest contact is 3.41 Å", "own_bonds_Å": {"F1–Si2": 1.59, "Si2–H3": 1.47, "Si2–F4": 1.59, "Si2–F5": 1.59}, "bader_charge_e": -0.04, "bader_charges_e": {"F1": -0.85, "Si2": 3.15, "H3": -0.64, "F4": -0.84, "F5": -0.85}, "work_function_eV": {"clean": 5.81, "with_it": 5.93}, "largest_move_of_a_slab_atom_Å": 0.0, "wavenumbers_cm-1": "6 11 27 31 38 43 284 291 397 787 800 804 936 945 2277", "structure_Å": "F1 0.00 0.00 3.38; Si2 0.80 -1.29 3.85; H3 2.17 -1.28 3.32; F4 0.81 -1.31 5.43; F5 0.01 -2.58 3.35"}}, "notes": ["SiHF3* has no energy, as it relaxed to SiF3* + H*."], "doubts": ["Some of these results are doubtful; see the notes after them."], "notes_on_the_results": {"doubts": ["On PET-MAD the molecule broke as it landed in 34 of 112 tries, so it probably also has a faster way to split than this one."]}, "run_times": ["a search for a fragment's poses with the learned potential PET-MAD (85 atoms): 478 s on 16 vCPUs (AMD EPYC).", "a search for a step's saddles with the learned potential PET-MAD (85 atoms): 1,275 s on 16 vCPUs (AMD EPYC).", "rev-vdW-DF2 search for a saddle and its ends in our DFT code, with the learned potential PET-MAD choosing the steps (85 atoms): 3,405 s on 16 vCPUs (Intel Xeon).", "rev-vdW-DF2 relaxation of a slab in our DFT code (80 atoms): 58 s on 16 vCPUs (Intel Xeon).", "rev-vdW-DF2 single point on a slab in our DFT code, with a search for lower electronic states, 3 runs (80 to 85 atoms): 29 to 641 s each on 16 vCPUs (AMD EPYC).", "r²SCAN+rVV10 single point on a slab in our DFT code, with a search for lower electronic states, 2 runs (80 to 85 atoms): 193 to 435 s each on 16 vCPUs (AMD EPYC, Intel Xeon).", "optB88-vdW single point on a slab in our DFT code, with a search for lower electronic states, 2 runs (80 to 85 atoms): 49 to 79 s each on 16 vCPUs (AMD EPYC, Intel Xeon).", "RPBE single point on a slab in our DFT code, with a search for lower electronic states, 2 runs (80 to 85 atoms): 56 to 62 s each on 16 vCPUs (AMD EPYC).", "searches for saddles and their ends with a learned potential, and not DFT (85 atoms): 7 s on one shared H100.", "rev-vdW-DF2 force constants of an adsorbate by finite differences in our DFT code (85 atoms): 1,232 s on 16 vCPUs (Intel Xeon)."]}